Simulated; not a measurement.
{"formula": "BaGd2ZnO5", "space_group": "Pnma", "property": "the electronic and static permittivities, Born charges and optical vibrations at Γ", "method": {"name": "the dielectric response, starting from the crystal as relaxed in HSE06+D3", "program": "our DFT code", "run_in": "HSE06+D3", "as_run": ["Our DFT code calculated the response to a field and the vibrations at Γ by perturbation theory in HSE06+D3, for the relaxed crystal, in its magnetic order. The force constants come from a coarser k-mesh than usual, on which soft polar vibrations come out too soft."], "by_quantity": ["birefringence: HSE06+D3, of the electrons alone, at long wavelengths; in size", "refractive index: HSE06+D3, of the electrons alone, at long wavelengths"], "in_general": "Perturbation theory gives the electronic permittivity and, except in most magnets, the Born charges. Where it can't take the ground state's functional, another stands in. Harmonic vibrations give the ions' part. Against measurements, r²SCAN's electronic permittivity was typically 5% off (HSE06's 2%), at worst 31% high or 66% low, and the top frequency 3%. Across 120 crystals, r²SCAN's static permittivity was typically 4% off below 20, and 21% above. Our DFT code gives the electrons' response and force constants. A repeat uses VASP. Our own scripts take slopes where runs give only forces or Berry phases, impose symmetry and sum rules, find the modes, and apply Gonze and Lee's formulas."}, "notes": ["Our DFT code calculated the response to a field and the vibrations at Γ by perturbation theory in HSE06+D3, for the relaxed crystal, in its magnetic order. The force constants come from a coarser k-mesh than usual, on which soft polar vibrations come out too soft."], "structure": {"cell": {"a": 12.339, "b": 5.707, "c": 7.074}, "sites": [["Ba", "4c", 0.099, 0.25, 0.0771], ["Gd", "4c", 0.2073, 0.25, 0.6204], ["Gd", "4c", 0.4255, 0.25, 0.8991], ["Zn", "4c", 0.3494, 0.25, 0.3093], ["O", "4c", 0.4013, 0.25, 0.5709], ["O", "8d", 0.0649, 0.5049, 0.6691], ["O", "8d", 0.2246, 0.0036, 0.3559]], "relaxed_in": "HSE06+D3", "starting_structure": "a measured one from the Crystallography Open Database"}, "values": {"electronic_permittivity": 4.12, "static_permittivity": 19.8, "refractive_index": 2.03, "birefringence": 0.023, "lowest_optical_vibration_at_Γ_in_cm⁻¹": 53, "highest_vibration_at_Γ_without_the_longitudinal_shift_in_cm⁻¹": 621, "highest_vibration_at_Γ_with_the_longitudinal_shift_in_cm⁻¹": 622}, "notes_on_the_results": {"notes": ["Electronic permittivity ε∞, with the ions held: 4.17 along a, 4.11 along b and 4.08 along c, with a mean of 4.12. Well below the gap and above the vibrations, the mean gives a refractive index of 2.030, and the birefringence is 0.023.", "Born charges in e, as means over directions, with their range over an element's sites: Ba +2.80, Gd +3.80 to +3.87, Zn +2.12, O −2.56 to −2.48.", "Static permittivity, with the ions free and the cell held: 18.4 along a, 22.4 along b and 18.5 along c, with a mean of 19.8. Of the 15.7 that the ions add to the mean, 1.99 comes from the vibration at 304 cm⁻¹ (kinetic energy 79% O and 14% Zn), 1.73 from that at 216 cm⁻¹ (89% O) and 1.67 from that at 83 cm⁻¹ (62% O and 29% Ba). The lowest vibration that adds 0.1 or more is at 71 cm⁻¹ (75% Ba and 21% Gd), and adds 0.24. The polar vibrations' mean frequency, weighted by what each adds and taken over inverse squares, is 144 cm⁻¹.", "Optical vibrations at Γ, without the longitudinal shift, run from 53 to 621 cm⁻¹, and number 105. The lowest one's kinetic energy is 50% Gd, 24% O and 18% Ba, and the highest one's 99% O. With the field that a long polar wave brings, the highest frequency in any direction is 622 cm⁻¹."]}, "run_times": {"this_calculation": ["Our DFT code, HSE06+D3 DFPT Γ-point phonons with their ground state (36 atoms, 8 k-points, spin-polarised): 2.2 h on 32 vCPUs (AMD EPYC).", "Our DFT code, HSE06 single point (36 atoms, 6 k-points, spin-polarised): 3.5 min on 16 vCPUs (Intel Xeon).", "Our DFT code, HSE06 DFPT permittivity and Born charges with their ground state, 2 runs (36 atoms, spin-polarised): 20 min (6 k-points) and 57 min (24 k-points) on 32 vCPUs (AMD EPYC).", "Together these used 111 vCPU-hours."]}}